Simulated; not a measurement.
{"formula": "MgWO4", "space_group": "P2/c", "property": "the elastic constants, and the bulk, shear and Young's moduli, in a hybrid", "method": {"name": "small strains in a hybrid, starting from the crystal as relaxed in HSEsol", "program": "dft", "run_in": "HSEsol", "as_run": ["The DFT code strained the relaxed crystal in HSEsol. Its stresses are corrected for a coarse k-mesh by runs of r²SCAN."], "in_general": "The crystal is strained slightly along each independent direction, in the hybrid that relaxed it and its own magnetic order. Each cell's atoms are relaxed on a coarse k-mesh, and r²SCAN's change of stress on a fine one corrects for that, except in a magnetic or correlated insulator, or where a strain nearly closes r²SCAN's gap. The moduli are Hill's means at 0 K. The DFT code relaxes the crystal and each strained cell's atoms, and gives the stresses. Our own scripts combine them and fit the constants."}, "notes": ["The DFT code strained the relaxed crystal in HSEsol. Its stresses are corrected for a coarse k-mesh by runs of r²SCAN."], "structure": {"cell": {"a": 4.661, "b": 5.635, "c": 4.886, "beta": 90.6}, "sites": [["Mg", "2e", 0, 0.1723, 0.25], ["W", "2f", 0.5, 0.6822, 0.25], ["O", "4g", 0.2431, 0.123, 0.6004], ["O", "4g", 0.285, 0.3934, 0.0635]], "relaxed_in": "HSEsol", "starting_structure": "a measured one from the Crystallography Open Database"}, "values": {"bulk_modulus_in_GPa": 154, "shear_modulus_in_GPa": 72, "Young's_modulus_in_GPa": 186}, "notes_on_the_results": {"notes": ["Elastic constants in GPa (atoms relaxed under strains of about 1%, x along a and y in the plane of a and b): C₁₁ = 238, C₁₂ = 106, C₁₃ = 108, C₂₂ = 237, C₂₃ = 96.7, C₃₃ = 307, C₄₄ = 81.8, C₅₅ = 94.9, C₆₆ = 48.3, C₁₅ = 11.8, C₂₅ = −4.3, C₃₅ = 26.8, C₄₆ = −21.6.", "A polycrystal, by Hill's mean: bulk modulus 154 GPa, shear modulus 71.6 GPa, Young's modulus 186 GPa, Poisson's ratio 0.30.", "Held at the hybrid's lattice and not its own, and with its atoms relaxed, r²SCAN gives a bulk modulus of 166 GPa and a shear modulus of 73.1 GPa."]}, "run_times": {"this_calculation": ["r²SCAN relaxation in a fixed cell for the elastic constants, 9 runs (12 atoms, 144 k-points): from 13 s (6 steps) to 76 s (8 steps) on 16 vCPUs, summing to 5.4 min.", "HSEsol relaxation in a fixed cell for the elastic constants, 8 runs (12 atoms, 36 k-points): from 47 s (5 steps) to 5.4 min (7 steps) on 16 vCPUs, summing to 18 min.", "r²SCAN single point for the elastic constants, 16 runs (12 atoms): from 2 s (36 k-points) to 8 s (144 k-points) on 4 vCPUs (AMD EPYC), summing to 73 s.", "Together these used 6.2 vCPU-hours."]}}